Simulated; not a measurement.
{"formula": "CaMgS2", "space_group": "R-3m", "property": "large polarons", "method": {"name": "r²SCAN, by Fröhlich's model and Feynman's solution of it, from the band masses, the Born charges and the vibrations at Γ", "program": "dft", "known_error": "In our tests on six simple semiconductors and halides, the electrons' coupling lay within 20% of the value that follows from measurements in five (listed by Devreese, arXiv:cond-mat/0004497) and was half of it in CuCl (whose measured phonon we took from memory), and holes, edges of d or f bands and compounds of Pb, Bi or Po weren't tested."}, "notes": ["Masses are in electron masses, at the polar phonons' energy from each band edge, and α is the Fröhlich coupling. The model leaves out short-range forces, which can trap a carrier whatever its α.", "Here k is in the reciprocal vectors of the cell that is given.", "The remaining notes are on the crystal's structure and ground state.", "The gap in r²SCAN is typically 20 to 30% too narrow, by our tests."], "structure": {"cell": {"a": 3.855, "c": 18.884}, "sites": [["Ca", "3a", 0, 0, 0], ["Mg", "3b", 0, 0, 0.5], ["S", "6c", 0, 0, 0.2431]], "relaxed_in": "r²SCAN", "starting_structure": "a calculated one from the Materials Project"}, "values": {"electron_frohlich_coupling": 1.56, "electron_polaron_binding_meV": 74, "electron_polaron_mass_m_e": 0.63, "hole_frohlich_coupling": 1.9, "hole_polaron_binding_meV": 91, "hole_polaron_mass_m_e": 1.0, "mean_longitudinal_polar_phonon_meV": 47}, "ground_state": {"method": "r²SCAN", "program": "dft", "energy_above_hull_meV_per_atom": 28, "magnetic_order": "none"}, "notes_on_the_results": {"notes": ["ε∞ is 4.80 and ε₀ is 12.7, and 1/ε∞ − 1/ε₀, as a mean over directions, is 0.129. The longitudinal polar modes that screen most lie at about 47 meV.", "Electrons, at the zone-boundary point k = (0, 0.5, 1): the conductivity mass is 0.46, and α uses ⟨√m⟩² = 0.50. Summed over the polar modes, α is 1.56, and with a mean phonon of 47 meV the length √(ħ/2mω) is 12.8 Å. The polaron is bound by 74.5 meV, and its mass is 0.63. With the band's anisotropy, the coupling is taken to add to the polaron's mass as α = 1.75 would in a round band. By direction and band, the masses run from about 0.34 to 1.4 or more, so one mass stands for them only roughly.", "Holes, at Γ: the conductivity mass is 0.63, and α uses ⟨√m⟩² = 0.74. Summed over the polar modes, α is 1.90, and with a mean phonon of 47 meV the length √(ħ/2mω) is 10.5 Å. The polaron is bound by 91.1 meV, and its mass is 1.0. With the band's anisotropy, the coupling is taken to add to the polaron's mass as α = 2.43 would in a round band. By direction and band, the masses run from about 0.25 to 1.3 or more, so one mass stands for them only roughly."]}, "run_times": {"this_property": ["r²SCAN DFPT Γ-point phonons, permittivity and Born charges with their ground state (4 atoms, 108 k-points, further k-points of its own for the field's response): 11 s on 4 vCPUs (AMD EPYC).", "r²SCAN single point with band energies, 2 runs (4 atoms, 108 k-points): 3 s (bands at 56 k-points) and 4 s (bands at 98 k-points) on 4 vCPUs.", "Together these used 72 vCPU-seconds."]}}